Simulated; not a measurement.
{"formula": "K2Sn2S5", "space_group": "C2/c", "property": "Seebeck coefficient against doping and temperature", "of": {"carriers": "electrons"}, "method": {"name": "Boltzmann equation at a constant relaxation time, on HSE06's bands with spin–orbit coupling, as our own script fitted them to its levels and r²SCAN's", "program": "The DFT code and BoltzTraP2 26.3.1", "known_error": "In our only tests with gaps over 1 eV in r²SCAN, on three oxides and TiCoSb, whose gaps reach 2.2 eV, it fell short of all 14 measured coefficients, typically by a third. Our checks add no k-points between the lines that a note describes, so a value can occasionally be off by several times what they show, above all where many bands cross near an edge, as in a supercell."}, "notes": ["Each mass is that of one parabolic band with as many electrons and the same conductivity or Seebeck coefficient.", "The values without an axis are for grains of all orientations side by side. In so low a symmetry the axes are the conductivity's principal ones, which are found anew at each doping and temperature.", "While one sign of carrier conducts, the coefficient depends on how the relaxation time changes with energy, and not on its length. The second set of values has scattering in proportion to the density of states, which in doped crystals missed measurements by more, nearly always falling short, and sometimes had the wrong sign.", "The highest power factor is sought among the dopings of 10¹⁷ to 10²¹ per cm³ that give the coefficient the carriers' own sign, and leave the Fermi level within 0.5 eV of the gap.", "Doping only moves the Fermi level in the static crystal's bands, which is crude at 10²¹ per cm³. Phonon drag and polarons are left out, and whether the crystal can be so doped or so heated isn't calculated.", "The remaining notes are on the crystal's structure and ground state.", "The gap in r²SCAN+rVV10 is typically 20 to 30% too narrow, by our tests."], "structure": {"cell": {"a": 11.04, "b": 7.705, "c": 11.628, "beta": 108.19}, "sites": [["K", "8f", 0.2219, 0.1653, 0.3177], ["Sn", "8f", 0.0934, 0.3419, 0.9416], ["S", "4e", 0, 0.8236, 0.25], ["S", "8f", 0.02, 0.3677, 0.1191], ["S", "8f", 0.1965, 0.0476, 0.0396]], "relaxed_in": "r²SCAN+rVV10", "starting_structure": "a calculated one from the Materials Project"}, "values": {"net_doping_per_cm3": [1e+18, 1e+19, 1e+20, 1e+21], "seebeck_coefficient_microvolt_per_K": {"300 K": [-412, -248, -142, -36], "600 K": [-588, -394, -218, -69], "900 K": [-654, -457, -266, -95]}, "seebeck_coefficient_with_scattering_by_density_of_states_microvolt_per_K": {"300 K": [null, null, -57, -17], "600 K": [-432, -242, -107, -32], "900 K": [-527, -332, -163, -49]}, "seebeck_coefficient_by_axis_microvolt_per_K": {"best conducting": {"300 K": [null, -253, -151, -39], "600 K": [-599, -405, -228, -74], "900 K": [-665, -468, -275, -102]}, "second": {"300 K": [-404, -235, -124, -29], "600 K": [-563, -369, -195, -56], "900 K": [-630, -433, -243, -80]}, "third": {"300 K": [-418, -248, -130, -23], "600 K": [-572, -378, -199, -47], "900 K": [-631, -434, -242, -68]}}, "conductivity_over_relaxation_time_1e18_per_ohm_m_s": {"300 K": [0.067, 0.59, 4.9, 39], "600 K": [0.05, 0.5, 4.7, 37], "900 K": [0.044, 0.44, 4.3, 34]}, "conductivity_over_relaxation_time_by_axis_1e18_per_ohm_m_s": {"best conducting": {"300 K": [null, 1.1, 9.5, 88], "600 K": [0.1, 0.99, 9.6, 83], "900 K": [0.092, 0.92, 9.0, 78]}, "second": {"300 K": [0.047, 0.41, 3.0, 17], "600 K": [0.03, 0.3, 2.6, 16], "900 K": [0.024, 0.24, 2.2, 15]}, "third": {"300 K": [0.029, 0.26, 2.1, 12], "600 K": [0.021, 0.2, 1.9, 11], "900 K": [0.016, 0.16, 1.5, 10]}}, "fermi_level_above_the_conduction_band_bottom_eV": {"300 K": [-0.04, 0.02, 0.11, 0.31], "600 K": [-0.19, -0.06, 0.07, 0.3], "900 K": [-0.35, -0.18, 0.01, 0.28]}, "conductivity_mass_in_electron_masses": {"300 K": [0.42, 0.48, 0.58, 0.72], "600 K": [0.56, 0.57, 0.6, 0.76], "900 K": [0.64, 0.64, 0.66, 0.83]}, "seebeck_mass_in_electron_masses": {"300 K": [0.53, 0.67, 1.2, 1.2], "600 K": [1.0, 1.1, 1.2, 1.2], "900 K": [1.2, 1.2, 1.2, 1.1]}, "highest_power_factor_over_relaxation_time_1e10_W_per_m_K2_s": {"300 K": 11, "600 K": 27, "900 K": 40}, "doping_at_that_power_factor_per_cm3": {"300 K": 2e+20, "600 K": 3e+20, "900 K": 4e+20}, "seebeck_coefficient_at_that_power_factor_microvolt_per_K": {"300 K": -113, "600 K": -145, "900 K": -162}, "gap_of_these_bands_eV": 2.41}, "ground_state": {"method": "r²SCAN+rVV10", "program": "dft", "energy_above_hull_meV_per_atom": 0, "magnetic_order": "none"}, "notes_on_the_results": {"notes": ["The bands are r²SCAN's, corrected by a fit to HSE06's own levels at 46 k-points. Near the edges the fit misses a point that is left out of it by about 17 meV, on average.", "The bands have a gap of 2.41 eV, against a gap of 1.91 eV in r²SCAN with spin–orbit coupling.", "Within 0.3 eV of their bottom, the conduction bands have minima at Γ (one valley) and at Γ (one valley, 0.07 eV higher).", "The sums count the calculated bands' states within 1.2 eV of the band edges, with BoltzTraP2's limit on the Fermi function's argument (fd._FD_XMAX) set to 60. For the second set, our script finds the mean squared velocity at each energy in bins of 0.005 meV, on up to eight randomly shifted k-meshes.", "BoltzTraP2 interpolated the bands from 839 k-points that symmetry leaves distinct, and misses further points near the edges by about 1 meV. The crystal's lattice planes lie up to 11.0 Å apart, so each k-point near a band edge was put on a line of 12 across the zone, at right angles to those planes. As a check, the sums were repeated with lines of half as many, and with a Fourier series that is smoother from one line to the next, each time with other random shifts. That changes the given tables of Seebeck coefficients and conductivities by 5% or less, with a coefficient's size taken as at least 86 μV/K and at most 500. Any that it changes by over 5%, or doesn't give, is null, as is an axis's coefficient wherever its conductivity is. So is any mass or power factor that rests on one, or itself changes by over 10%, or whose best doping isn't settled."]}, "run_times": {"this_property": ["r²SCAN single point (18 atoms, 24 k-points): 9 s on 4 vCPUs (AMD EPYC).", "r²SCAN single point (18 atoms, 96 k-points): 6 s on 16 vCPUs (AMD EPYC).", "r²SCAN single point with band energies, 2 runs (18 atoms, 24 k-points): 8 s (bands at 18 k-points) and 9 s (bands at 51 k-points) on 16 vCPUs.", "r²SCAN+SOC single point with band energies, 9 runs (18 atoms, 24 k-points): from 13 s (bands at 4 k-points) to 2.0 min (bands at 88 k-points) on 16 vCPUs, summing to 7.3 min.", "Gaussian-process model of a hybrid's correction to the bands, 4 runs: 2 to 4 s each on 4 vCPUs (Intel Xeon), summing to 12 s.", "HSE06+SOC single point with band energies, 3 runs (18 atoms, 9 k-points, light settings): from 62 s (bands at 12 k-points) to 2.3 min (bands at 18 k-points) on 32 vCPUs, summing to 4.8 min.", "r²SCAN+SOC single point with band energies, 6 runs (18 atoms, 24 k-points, bands at 96 k-points): 98 s to 4.3 min each on 16 vCPUs (Intel Xeon), summing to 16 min.", "BoltzTraP2, band interpolation and Boltzmann transport, 3 runs (18 atoms, 17 bands): from 23 s to 39 s (both of those: 839 irreducible k-points) on 4 vCPUs (AMD EPYC), summing to 98 s.", "BoltzTraP2, band interpolation and search for valleys (18 atoms, 17 bands, 269 irreducible k-points): 8 s on 4 vCPUs (AMD EPYC).", "Together these used 8.9 vCPU-hours."]}}